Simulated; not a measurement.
{"material": "amorphous HfTiO₄ on Ge", "family": "amorphous insulators on silicon, germanium and other cubic channels", "design": {"channel": "Ge", "host": "Ti", "guest": "Hf", "share": 0.5, "nitrogen": 0}, "what": "one cell of amorphous HfTiO₄", "formula": "Hf17Ti17O68", "method": "Quenched from the melt with the learned potential PET-MAD, which also gave the vibrations, and relaxed with its cell in r²SCAN (our DFT code). The gap with vibrations is from one snapshot, so its difference from the gap at rest is noisy. A gap is at Γ. It passes over one filled level for every 20 anions, and up to as many empty ones that are spread over fewer than ten atoms. The optical permittivity is from r²SCAN in VASP.", "check_against_measurements": {"summary": "This method failed its check, against internal photoemission from one group on 12 channels and photoemission from seven groups on silicon. Between channels, a change in the insulator's conduction edge over the channel's valence edge was 0.68 eV off (root mean square), where 0.5 was allowed and predicting no change gives 0.70. A change of insulator was 0.69 eV off for electrons, against 0.64, and 0.87 for holes, against 0.92. Without silica, both were about twice as far off as predicting no change. Against internal photoemission, the conduction edges of insulators other than silica lay 0.5 eV too low on silicon, on average, and 0.5 eV too high on germanium. Barriers for holes were 0.7 eV too high on average, and Al₂O₃'s and HfO₂'s on silicon 0.9 to 2.3 eV too high. Nine of the alloy channels weren't compared, SiGe among them. The channel's gap, which the barrier for electrons subtracts, is unchecked, as are the density, the permittivity and the bonds.", "properties": {}}, "caveats": ["By our own rule, a cell is partly crystallised if its cations' strongest Bragg peak is over half a perfect crystal's. Glassy ones have 0.15 to 0.4 of it, and some lie between.", "The hybrid's gaps of these glasses can miss those of real films by about 2 eV either way. Silica's is 9.9 eV against a measured 8.9 (Afanas'ev and Stesmans, 2000)."], "quench_ps": 14.1, "partly_crystallised": false, "density_g_cm3": 6.22, "optical_permittivity_zz": 4.417, "gap_ev": {"r2scan": 3.61, "hse06": 4.833, "dielectric_dependent_pbe0": 5.371, "dielectric_dependent_pbe0_with_vibrations": 5.045}, "cations": {"Hf": {"anions_around": 6.412, "median_bond_angstrom": 2.124}, "Ti": {"anions_around": 5.294, "median_bond_angstrom": 1.903}}, "largest_force_left_ev_angstrom": 0.055, "structure_from_learned_potential": {"lattice_angstrom": [[10.966, 0.0, 0.0], [0.0, 10.966, 0.0], [0.0, 0.0, 10.966]], "sites_fractional": [["O", 0.0055, 0.8922, 0.7978], ["Hf", 0.1527, 0.0666, 0.5855], ["Hf", 0.0722, 0.7714, 0.6466], ["O", 0.9822, 0.9229, 0.2868], ["Hf", 0.4963, 0.2318, 0.6514], ["O", 0.4249, 0.3387, 0.3297], ["O", 0.4996, 0.0229, 0.6841], ["Hf", 0.8347, 0.2841, 0.1619], ["O", 0.3631, 0.5632, 0.1736], ["O", 0.7359, 0.4319, 0.8498], ["Ti", 0.8571, 0.909, 0.1709], ["O", 0.6065, 0.6397, 0.6427], ["O", 0.2351, 0.2621, 0.9544], ["O", 0.3196, 0.0173, 0.5015], ["O", 0.5523, 0.8512, 0.8825], ["Ti", 0.9353, 0.5923, 0.1592], ["O", 0.8065, 0.094, 0.4518], ["O", 0.0085, 0.3066, 0.1108], ["Ti", 0.5891, 0.0092, 0.8316], ["O", 0.3628, 0.5695, 0.7081], ["O", 0.7713, 0.9047, 0.0135], ["Hf", 0.3818, 0.1547, 0.3508], ["O", 0.5166, 0.8012, 0.3328], ["O", 0.7636, 0.6936, 0.8571], ["O", 0.4721, 0.3825, 0.0195], ["O", 0.7219, 0.2852, 0.017], ["O", 0.0213, 0.9563, 0.0288], ["O", 0.5226, 0.1892, 0.4691], ["O", 0.3209, 0.0813, 0.8382], ["O", 0.8752, 0.7435, 0.1481], ["Ti", 0.1741, 0.3475, 0.5407], ["Ti", 0.3446, 0.6114, 0.5516], ["Ti", 0.8828, 0.9748, 0.8878], ["O", 0.6364, 0.193, 0.7755], ["O", 0.7458, 0.9711, 0.7928], ["O", 0.1744, 0.7732, 0.189], ["O", 0.0259, 0.9457, 0.5477], ["Ti", 0.1042, 0.2731, 0.2604], ["O", 0.9459, 0.2857, 0.3273], ["Hf", 0.1235, 0.4064, 0.0043], ["O", 0.8155, 0.4751, 0.1242], ["O", 0.1153, 0.1135, 0.7594], ["O", 0.2715, 0.5201, 0.9431], ["O", 0.4895, 0.5764, 0.42], ["O", 0.4018, 0.3228, 0.7879], ["Ti", 0.3667, 0.134, 0.0034], ["Hf", 0.1716, 0.9534, 0.8814], ["O", 0.0508, 0.6238, 0.7407], ["O", 0.2288, 0.7902, 0.9215], ["Ti", 0.7777, 0.2624, 0.8375], ["Hf", 0.5839, 0.3941, 0.4102], ["O", 0.0107, 0.4288, 0.5322], ["Ti", 0.6998, 0.5757, 0.7554], ["Ti", 0.4025, 0.4827, 0.8445], ["O", 0.6906, 0.2591, 0.2934], ["Hf", 0.6091, 0.7376, 0.4927], ["O", 0.3076, 0.9761, 0.2797], ["O", 0.9835, 0.3974, 0.8927], ["Ti", 0.6999, 0.0925, 0.3089], ["Ti", 0.3793, 0.9221, 0.6209], ["O", 0.2091, 0.7024, 0.5471], ["O", 0.5509, 0.5551, 0.8767], ["O", 0.2251, 0.9043, 0.6941], ["O", 0.1526, 0.3685, 0.7154], ["Ti", 0.6711, 0.7723, 0.9639], ["Hf", 0.1372, 0.9478, 0.1792], ["O", 0.769, 0.4061, 0.457], ["O", 0.27, 0.4677, 0.499], ["Hf", 0.9825, 0.4588, 0.7257], ["O", 0.265, 0.0048, 0.0444], ["Ti", 0.444, 0.9066, 0.227], ["Hf", 0.5161, 0.6392, 0.2312], ["O", 0.5378, 0.0453, 0.2688], ["Hf", 0.6433, 0.4591, 0.0219], ["Hf", 0.873, 0.5654, 0.463], ["Hf", 0.8795, 0.262, 0.5028], ["O", 0.8321, 0.5484, 0.6532], ["O", 0.7256, 0.6422, 0.3886], ["O", 0.9401, 0.7354, 0.5169], ["O", 0.0797, 0.5786, 0.0692], ["Hf", 0.8716, 0.9045, 0.4523], ["O", 0.5774, 0.4635, 0.2143], ["O", 0.7208, 0.8667, 0.5395], ["Ti", 0.3914, 0.3857, 0.1706], ["O", 0.9731, 0.5604, 0.3114], ["O", 0.4225, 0.7815, 0.1187], ["O", 0.2942, 0.2153, 0.6169], ["O", 0.1201, 0.1234, 0.2237], ["Hf", 0.252, 0.6798, 0.0616], ["O", 0.4345, 0.7827, 0.562], ["O", 0.8597, 0.2935, 0.6891], ["O", 0.8812, 0.1377, 0.896], ["O", 0.3764, 0.1992, 0.1625], ["O", 0.52, 0.0794, 0.9739], ["O", 0.2189, 0.248, 0.3958], ["O", 0.6327, 0.6548, 0.082], ["Ti", 0.2369, 0.2305, 0.7877], ["O", 0.7503, 0.9095, 0.2981], ["O", 0.2173, 0.3803, 0.1747], ["O", 0.0472, 0.2009, 0.5381], ["O", 0.8101, 0.0949, 0.1803], ["O", 0.5559, 0.3867, 0.591]]}, "structure_after_r2scan": {"lattice_angstrom": [[10.814, -0.158, 0.001], [-0.158, 10.975, 0.281], [0.001, 0.281, 11.112]], "sites_fractional": [["O", 0.9747, 0.8877, 0.8193], ["Hf", 0.1368, 0.0739, 0.6065], ["Hf", 0.07, 0.7773, 0.6746], ["O", 0.9909, 0.9281, 0.2973], ["Hf", 0.4805, 0.2141, 0.6428], ["O", 0.4365, 0.3158, 0.3265], ["O", 0.4597, 0.9881, 0.6851], ["Hf", 0.8413, 0.2804, 0.1561], ["O", 0.3651, 0.5546, 0.1758], ["O", 0.7475, 0.4386, 0.83], ["Ti", 0.8664, 0.9078, 0.1697], ["O", 0.5691, 0.6238, 0.6134], ["O", 0.2455, 0.2688, 0.9505], ["O", 0.2723, 0.007, 0.4942], ["O", 0.505, 0.831, 0.8768], ["Ti", 0.9403, 0.5917, 0.1624], ["O", 0.8086, 0.0919, 0.4545], ["O", 0.022, 0.2773, 0.1144], ["Ti", 0.5262, 0.9946, 0.838], ["O", 0.364, 0.6102, 0.7547], ["O", 0.758, 0.8862, 0.0261], ["Hf", 0.3889, 0.125, 0.3396], ["O", 0.5506, 0.7993, 0.2875], ["O", 0.7434, 0.708, 0.8167], ["O", 0.4755, 0.3869, 0.0049], ["O", 0.7258, 0.2868, 0.007], ["O", 0.0056, 0.958, 0.0529], ["O", 0.4875, 0.1338, 0.4863], ["O", 0.3913, 0.1252, 0.8401], ["O", 0.8882, 0.7451, 0.1623], ["Ti", 0.1769, 0.3768, 0.5482], ["Ti", 0.3725, 0.6317, 0.6007], ["Ti", 0.845, 0.9673, 0.893], ["O", 0.6215, 0.1798, 0.7723], ["O", 0.6952, 0.9489, 0.8213], ["O", 0.1716, 0.7795, 0.1859], ["O", 0.0033, 0.9508, 0.5773], ["Ti", 0.116, 0.2724, 0.2691], ["O", 0.9505, 0.2802, 0.3238], ["Hf", 0.1236, 0.4002, 0.0045], ["O", 0.823, 0.4718, 0.1203], ["O", 0.1303, 0.1167, 0.7863], ["O", 0.2706, 0.5217, 0.9546], ["O", 0.5604, 0.5753, 0.3779], ["O", 0.4, 0.3522, 0.7614], ["Ti", 0.365, 0.1324, 0.0072], ["Hf", 0.1343, 0.95, 0.8977], ["O", 0.0329, 0.6221, 0.7594], ["O", 0.2059, 0.7923, 0.9299], ["Ti", 0.7617, 0.2566, 0.8264], ["Hf", 0.6043, 0.3965, 0.3857], ["O", 0.0202, 0.4508, 0.5515], ["Ti", 0.6845, 0.5796, 0.7309], ["Ti", 0.4033, 0.4787, 0.8611], ["O", 0.7041, 0.2578, 0.2946], ["Hf", 0.6147, 0.7428, 0.4626], ["O", 0.3352, 0.9559, 0.2528], ["O", 0.9755, 0.3882, 0.9031], ["Ti", 0.7132, 0.0832, 0.3112], ["Ti", 0.3422, 0.8971, 0.599], ["O", 0.2367, 0.7429, 0.599], ["O", 0.5611, 0.5514, 0.863], ["O", 0.207, 0.9215, 0.7172], ["O", 0.1428, 0.3745, 0.7341], ["Ti", 0.6536, 0.7768, 0.9291], ["Hf", 0.1449, 0.9525, 0.1971], ["O", 0.7857, 0.4202, 0.4418], ["O", 0.2967, 0.4975, 0.5445], ["Hf", 0.9596, 0.4577, 0.7375], ["O", 0.2322, 0.0285, 0.0358], ["Ti", 0.4726, 0.9131, 0.1794], ["Hf", 0.5268, 0.638, 0.2015], ["O", 0.548, 0.047, 0.2744], ["Hf", 0.6555, 0.4586, 0.0062], ["Hf", 0.8992, 0.5739, 0.4624], ["Hf", 0.8756, 0.2595, 0.4944], ["O", 0.8207, 0.5567, 0.6387], ["O", 0.785, 0.6994, 0.3995], ["O", 0.9808, 0.733, 0.5245], ["O", 0.0808, 0.5685, 0.0736], ["Hf", 0.8754, 0.8809, 0.4581], ["O", 0.5807, 0.4539, 0.189], ["O", 0.7194, 0.8595, 0.5474], ["Ti", 0.4038, 0.3792, 0.1678], ["O", 0.9887, 0.5509, 0.3086], ["O", 0.4205, 0.7734, 0.1028], ["O", 0.2816, 0.2222, 0.6148], ["O", 0.1855, 0.1236, 0.2855], ["Hf", 0.2478, 0.6788, 0.0665], ["O", 0.4403, 0.7927, 0.5191], ["O", 0.8486, 0.2928, 0.6815], ["O", 0.8588, 0.1276, 0.8832], ["O", 0.3983, 0.2001, 0.1499], ["O", 0.492, 0.0141, 0.0224], ["O", 0.1915, 0.3434, 0.3952], ["O", 0.643, 0.6522, 0.0546], ["Ti", 0.2414, 0.2531, 0.7866], ["O", 0.7592, 0.9162, 0.3029], ["O", 0.2274, 0.3657, 0.1655], ["O", 0.0447, 0.2152, 0.5458], ["O", 0.8151, 0.0955, 0.1739], ["O", 0.5655, 0.35, 0.5567]]}, "run_times": ["r²SCAN and HSE06 on the channel's crystal in our DFT code (8 atoms): 44 s on 16 vCPUs (Intel Xeon).", "melt, quench and vibrations of the glass with PET-MAD, 6 runs (102 atoms): 2,140 to 2,190 s each on 4 vCPUs (AMD EPYC).", "r²SCAN relaxation of the glass in our DFT code, 6 runs (102 atoms): 198 to 529 s each on 16 vCPUs (AMD EPYC, Intel Xeon).", "levels of the glass in our DFT code, once with HSE06 and twice with dielectric-dependent PBE0, 6 runs (102 atoms): 435 to 1,007 s each on 16 vCPUs (AMD EPYC, Intel Xeon).", "melt and quench of the insulator on the channel with PET-MAD, 10 runs (230 atoms): 632 to 1,403 s each on 16 vCPUs (AMD EPYC, Intel Xeon).", "r²SCAN relaxation of the stack in our DFT code, 10 runs (230 atoms): 281 to 1,574 s each on 16 vCPUs (AMD EPYC, Intel Xeon)."]}